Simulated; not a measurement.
{"formula": "LaNi4Zn", "space_group": "F-43m", "property": "relaxed structure and formation energy", "method": {"name": "r²SCAN", "program": "dft", "known_error": "On magnetic metals in our tests, it missed measured formation enthalpies by 0.08 eV per atom and volumes by 2% on average. Its competing phases and elements may have used any of our builds. Put on one zero, their energies agreed within 0.13 meV per atom in nine of ten, but about one magnetic run in fifty ended in another state."}, "notes": ["A learned potential took the relaxation's first steps, and DFT finished it. No distortion of lower symmetry was looked for, except any that an order of spins or orbitals brings, so the crystal may be unstable against one.", "The hull is built from a list of measured and predicted phases of these elements, in the same method. Most of those were relaxed by a learned potential and then loosely by DFT, which in a few left the potential's cell as it was.", "In our tests the cohesive energies of 22 transition metals missed by 0.4 eV per atom on average, and a compound carries its elements' errors in proportion.", "The states at the Fermi level are averaged over about 0.1 eV.", "The formation energy is relative to double hcp La, ferromagnetic fcc Ni and hcp Zn."], "caution": "Some of these results are doubtful; see the notes after them.", "values": {"formation_energy_eV_per_atom": -0.233, "energy_above_hull_meV_per_atom": 71, "cohesive_energy_eV_per_atom": 4.23, "band_gap_eV": 0.0, "states_at_fermi_level_per_eV_per_atom": 0.46, "unenhanced_sommerfeld_coefficient_mJ_per_K2_per_mol_of_atoms": 1.08, "density_g_per_cm3": 8.5, "volume_Å3_per_atom": 14.29, "magnetic_order": "ferromagnetic", "kind_of_order_is_decided_in_this_method": false, "net_moment_μB_per_formula_unit": 0.77, "dimensions_of_bonding": 3, "is_polar": false, "nearest_neighbours_Å": {"Ni–Ni": 2.43, "Ni–Zn": 2.9, "La–Ni": 2.91}, "neighbours": {"La": "12 Ni at 2.91 Å and 4 Zn at 3.03 Å", "Ni": "6 Ni (3 at 2.43 and 3 at 2.52 Å), 3 Zn at 2.90 Å and 3 La at 2.91 Å [icosahedron]", "Zn": "12 Ni at 2.90 Å and 4 La at 3.03 Å"}, "lowest_mixture_of_other_formulas": [{"formula": "LaNi5", "space_group": "P6/mmm", "share_of_atoms": 0.5, "formation_energy_eV_per_atom": -0.235, "structure_is_from": "the Materials Project"}, {"formula": "LaNi3Zn2", "space_group": "P6/mmm", "share_of_atoms": 0.5, "formation_energy_eV_per_atom": -0.365, "structure_is_by_analogy": true}], "energy_above_that_mixture_meV_per_atom": 68}, "structure": {"cell": {"a": 7}, "sites": [["La", "4a", 0, 0, 0], ["Ni", "16e", 0.623, 0.623, 0.623], ["Zn", "4c", 0.25, 0.25, 0.25]], "relaxed_in": "r²SCAN", "before_relaxation": {"source": "a calculated one from the Alexandria database", "space_group": "F-43m", "cell": {"a": 7.065}, "sites": [["La", "4a", 0, 0, 0], ["Ni", "16e", 0.6233, 0.6233, 0.6233], ["Zn", "4c", 0.25, 0.25, 0.25]]}}, "notes_on_the_results": {"notes": ["The crystal lies 71 meV per atom above another structure of this formula, one built by analogy with a form of LaNi₄Al, in space group Cmmm. That structure has a formation energy of −0.304 eV per atom and 14.5 Å³ per atom, and is listed with 6 atoms in its primitive cell. On its own mesh of k-points, that structure's gap is zero in r²SCAN.", "The relaxed crystal is itself among the listed phases, one built by analogy with a form of LaMgNi₄.", "The magnetic order is undecided, since the lowest states are too close to rank with confidence. DFT often gives a metal weak moments that the real one lacks, so this one's may not be real."]}, "run_times": {"relaxation_and_ground_state": ["The learned potential PET-OMat, first guess at the structure, which DFT may not use (6 atoms): 10 s on 4 vCPUs (AMD EPYC).", "r²SCAN single point, 13 runs: from 5 s (6 atoms, 5×5×5 k-mesh, spin-polarised) to 49 s (12 atoms, 256 k-points, spin-polarised, light settings) on 4 vCPUs, summing to 4.1 min.", "r²SCAN relaxation (6 atoms, 432 k-points, spin-polarised, 4 steps): 11 s on 4 vCPUs (AMD EPYC).", "r²SCAN single point with band energies (6 atoms, 1,024 k-points, bands at 96 k-points, spin-polarised): 36 s on 4 vCPUs (Intel Xeon).", "Together these used 20 vCPU-minutes."]}}